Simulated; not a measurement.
{"formula": "Rb3Mo10O30", "space_group": "C2/m", "property": "relaxed structure and formation energy", "method": {"name": "r²SCAN+U (U = 2.7 eV on Mo)", "program": "dft", "known_error": "On oxides and halides with a U in our tests, it missed measured formation enthalpies by 0.03 eV per atom and volumes by 1% on average. Its competing phases and elements may have used any of our builds. Put on one zero, their energies agreed within 0.13 meV per atom in nine of ten, but about one magnetic run in fifty ended in another state."}, "notes": ["A learned potential took the relaxation's first steps, and DFT finished it. No distortion of lower symmetry was looked for, except any that an order of spins or orbitals brings, so the crystal may be unstable against one.", "The hull is built from a list of measured and predicted phases of these elements, in the same method. Most of those were relaxed by a learned potential and then loosely by DFT, which in a few left the potential's cell as it was.", "The energies of the metals with a U, and of O₂, F₂ and Cl₂, each have a shift that is fitted to measured formation enthalpies.", "A label such as Rb1 counts that element's sites, in the structure's order.", "The formation energy is relative to bcc Rb, Mo's fitted energy and O₂'s fitted energy.", "Our list of phases has no other structure of this formula, so none was compared.", "r²SCAN+U can choose the wrong magnetic order, or give one to a crystal that really has none."], "caution": "Some of these results are doubtful; see the notes after them.", "values": {"formation_energy_eV_per_atom": -2.01, "energy_above_hull_meV_per_atom": 3, "band_gap_eV": 0.0, "states_at_fermi_level_per_eV_per_atom": 0.013, "unenhanced_sommerfeld_coefficient_mJ_per_K2_per_mol_of_atoms": 0.03, "density_g_per_cm3": 4.43, "volume_Å3_per_atom": 14.77, "magnetic_order": "ferromagnetic", "kind_of_order_is_decided_in_this_method": true, "net_moment_μB_per_formula_unit": 1.0, "dimensions_of_bonding": 3, "is_polar": false, "nearest_neighbours_Å": {"Mo–O": 1.68, "Rb–O": 2.8}, "neighbours": {"Rb1": "10 O (4 at 2.98, 2 at 3.05 and 4 at 3.31 Å) [2 more O at 3.91 Å]", "Rb2": "7 O at 2.80 to 3.00 Å [3 more O at 3.63 to 3.66 Å]", "Mo1": "6 O (2 at 1.70 to 1.71, 2 at 1.95 and 2 at 2.29 to 2.32 Å, the nearest two 105° apart) [MoO₆ octahedron, uneven bonds, angles 73 to 105°]", "Mo2": "6 O (5 at 1.69 to 2.04 and 1 at 2.35 Å) [MoO₆ octahedron, uneven bonds, angles 73 to 111°]", "Mo3": "6 O (1 at 1.68, 4 at 1.89 to 1.97 and 1 at 2.42 Å) [MoO₆ octahedron, uneven bonds, angles 72 to 104°]", "O1, O2 and O3": "2 Mo at 1.87 to 1.91 Å (158 to 180° apart)", "O4 and O5": "1 Mo at 1.70 to 1.71 Å and 1 Rb at 2.80 to 3.05 Å", "O6, O7 and O8": "3 Mo (2 at 1.92 to 1.97 and 1 at 2.29 to 2.35 Å, the nearest two 144 to 162° apart)", "O9 and O10": "1 Mo at 1.68 to 1.69 Å and 2 Rb at 2.98 to 3.31 Å", "O11": "3 Mo (1 at 1.95, 1 at 2.04 and 1 at 2.42 Å, the nearest two 106° apart) and 1 Rb at 2.97 Å"}, "shortest_distances_of_other_pairs_Å": {"Mo–Mo": 3.19}, "lowest_mixture_of_other_formulas": [{"formula": "RbMo6O18", "space_group": "Pmn2_1", "share_of_atoms": 0.581, "formation_energy_eV_per_atom": -1.968, "structure_is_by_analogy": true}, {"formula": "Rb2Mo3O10", "space_group": "C2/c", "share_of_atoms": 0.349, "formation_energy_eV_per_atom": -2.081, "structure_is_from": "the Materials Project"}, {"formula": "MoO2", "space_group": "P4_2/mnm", "share_of_atoms": 0.07, "formation_energy_eV_per_atom": -2.052, "structure_is_from": "the Materials Project"}], "energy_above_that_mixture_meV_per_atom": 3}, "structure": {"cell": {"a": 18.964, "b": 7.554, "c": 10.252, "beta": 120.13}, "sites": [["Rb", "2a", 0, 0, 0], ["Rb", "4i", 0.3196, 0, 0.7792], ["Mo", "4i", 0.2768, 0, 0.3265], ["Mo", "8j", 0.0769, 0.2434, 0.4583], ["Mo", "8j", 0.1395, 0.2507, 0.844], ["O", "4e", 0.25, 0.25, 0], ["O", "4i", 0.0765, 0, 0.492], ["O", "4i", 0.1423, 0, 0.8267], ["O", "4i", 0.1855, 0, 0.1621], ["O", "4i", 0.2524, 0, 0.4657], ["O", "4i", 0.3436, 0, 0.189], ["O", "4i", 0.4118, 0, 0.5079], ["O", "8j", 0.0399, 0.2571, 0.6447], ["O", "8j", 0.0917, 0.2801, 0.9435], ["O", "8j", 0.095, 0.237, 0.313], ["O", "8j", 0.1832, 0.2589, 0.6596]], "relaxed_in": "r²SCAN+U (U = 2.7 eV on Mo)", "before_relaxation": {"source": "a calculated one from the Materials Project", "space_group": "C2/m", "cell": {"a": 19.107, "b": 7.705, "c": 10.358, "beta": 119.56}, "sites": [["Rb", "2a", 0, 0, 0], ["Rb", "4i", 0.3164, 0, 0.7822], ["Mo", "4i", 0.277, 0, 0.3276], ["Mo", "8j", 0.0779, 0.2438, 0.4596], ["Mo", "8j", 0.1397, 0.2504, 0.843], ["O", "4e", 0.25, 0.25, 0], ["O", "4i", 0.0782, 0, 0.4899], ["O", "4i", 0.1423, 0, 0.8286], ["O", "4i", 0.185, 0, 0.1649], ["O", "4i", 0.252, 0, 0.468], ["O", "4i", 0.3444, 0, 0.1886], ["O", "4i", 0.4118, 0, 0.5081], ["O", "8j", 0.0399, 0.2549, 0.6453], ["O", "8j", 0.0907, 0.28, 0.9436], ["O", "8j", 0.0983, 0.2403, 0.3148], ["O", "8j", 0.1839, 0.2582, 0.6615]]}}, "notes_on_the_results": {"notes": ["The states at the Fermi level are averaged over about 0.1 eV. The mesh of k-points doesn't resolve so few, so they and the Sommerfeld coefficient are only rough.", "Through its 6 O, Mo1 shares edges with 4 Mo. Through its 6 O, Mo2 shares edges with 3 Mo, and corners with 3 Mo (Mo–O–Mo 144 to 162°). Through its 6 O, Mo3 shares edges with 2 Mo, and corners with 4 Mo (Mo–O–Mo 144 to 180°). That count leaves out Rb.", "The relaxed crystal is itself among the listed phases, one from the Materials Project, and the Materials Project or the COD lists a sample in its space group.", "Occupations of the d shells' natural orbitals, out of 1 for each spin, with U = 2.7 eV on Mo: Mo1, 0.43, 0.42, 0.39, 0.38 × 2 in both spins; Mo2, majority 0.68, 0.42, 0.38 × 2, 0.36 and minority 0.40, 0.36, 0.35 × 2, 0.26; Mo3, majority 0.54, 0.42, 0.37 × 2, 0.36 and minority 0.41, 0.38, 0.37, 0.36, 0.35.", "The electrons with a U may settle in several states, and this is the lowest that a search found in this cell.", "Any gap is under 0.05 eV, as the valence and conduction bands touch or nearly do.", "The crystal comes out as a metal with its U, which suits insulators: a U favours moments, and an order of charges or orbitals that would open a gap can be missed."]}, "run_times": {"relaxation_and_ground_state": ["The learned potential PET-MAD, first guess at the structure, which DFT may not use (43 atoms): 18 s on 4 vCPUs (AMD EPYC).", "r²SCAN+U single point, 23 runs: from 9 s (43 atoms, 10 k-points, spin-polarised, light settings) to 2.1 min (86 atoms, 25 k-points, spin-polarised, light settings) on 16 vCPUs (AMD EPYC), summing to 20 min.", "r²SCAN+U search for the lowest filling of the orbitals, 2 runs (43 atoms, 6 k-points, spin-polarised, light settings): 42 s to 9.4 min each on 4 vCPUs (AMD EPYC).", "r²SCAN+U relaxation, 2 runs (spin-polarised, 7 steps): 2.1 min (43 atoms, 72 k-points) and 3.2 min (86 atoms, 36 k-points) on 16 vCPUs (AMD EPYC).", "r²SCAN+U single point (43 atoms, 50 k-points, spin-polarised, light settings): 10 min on 16 vCPUs (AMD EPYC).", "r²SCAN+U single point with band energies, 3 runs (43 atoms, 160 k-points, spin-polarised): from 76 s (bands at 14 k-points) to 2.8 min (bands at 112 k-points) on 16 vCPUs (AMD EPYC), summing to 5.7 min.", "Together these used 12 vCPU-hours."]}}